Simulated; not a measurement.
{"formula": "CaTiF5", "space_group": "P2_1/c", "property": "electric field gradients and quadrupole couplings", "method": {"name": "r²SCAN+U (U = 1.4 eV on Ti)", "program": "dft", "known_error": "In our tests on 74 crystals, none a known magnet or with a U, 83 quadrupole couplings lay typically 10% from the measured ones, but small ones can be far off, and in four salts with nearly degenerate d orbitals Fe's Mössbauer splittings were mostly 1.6 to 3 times too large."}, "notes": ["The gradients are for atoms at rest. Vzz is the tensor's principal value of largest size. A coupling is the size of eQVzz/h, for the isotope's tabulated quadrupole moment Q (Stone, IAEA, INDC(NDS)-0833, 2021). A site's number counts its element's sites in the structure's order.", "The gradients are those of the magnetic state, whose order, uneven filling of the orbitals or slight distortion can give a site a gradient or an asymmetry that the structure's symmetry forbids. Where it makes a site's atoms differ, the largest is given. An NQR line leaves out the hyperfine field of that order, which would split it.", "The remaining notes are on the crystal's structure and ground state.", "In our tests on five chlorides and bromides, the gap in r²SCAN with a U was up to 1.5 eV too narrow. We have tested no fluoride, whose gap may be several eV too narrow.", "r²SCAN+U can choose the wrong magnetic order, or give one to a crystal that really has none.", "A U can give moments to a compound with one d electron that really has none, as it does the metal SrVO₃, and VO₂, whose ions really pair."], "caution": "Some of these results are doubtful; see the notes after them.", "structure": {"cell": {"a": 5.611, "b": 10.139, "c": 7.669, "beta": 109.6}, "sites": [["Ca", "4e", 0.0307, 0.0197, 0.2563], ["Ti", "4e", 0.395, 0.2464, 0.6005], ["F", "4e", 0.1069, 0.1174, 0.558], ["F", "4e", 0.1416, 0.1128, 0.0008], ["F", "4e", 0.3149, 0.6401, 0.3542], ["F", "4e", 0.3421, 0.1933, 0.3361], ["F", "4e", 0.3749, 0.6043, 0.8068]], "relaxed_in": "r²SCAN+U (U = 1.4 eV on Ti)", "starting_structure": "a calculated one from the Alexandria database"}, "values": {"sites": {"Ca": {"Vzz_1e21_V_per_m2": -2.26, "asymmetry": 0.59, "isotope": "43Ca", "quadrupole_coupling_size_MHz": 2.23, "highest_NQR_line_MHz": 0.461}, "Ti": {"Vzz_1e21_V_per_m2": 6.94, "asymmetry": 0.83, "Vzz_axis": "at 37° to its shortest bond (to F)", "isotope": "49Ti", "quadrupole_coupling_size_MHz": 41.5, "highest_NQR_line_MHz": 8.23}, "F1": {"Vzz_1e21_V_per_m2": 3.81, "asymmetry": 0.57}, "F2": {"Vzz_1e21_V_per_m2": 4.12, "asymmetry": 0.69}, "F3": {"Vzz_1e21_V_per_m2": 5.66, "asymmetry": 0.19}, "F4": {"Vzz_1e21_V_per_m2": 6.05, "asymmetry": 0.64}, "F5": {"Vzz_1e21_V_per_m2": 5.19, "asymmetry": 0.18}}}, "ground_state": {"method": "r²SCAN+U", "program": "dft", "energy_above_hull_meV_per_atom": 14, "magnetic_order": "ferromagnetic", "kind_of_order_is_decided_in_this_method": false}, "notes_on_the_results": {"notes": ["Where the asymmetry is near 1, Vzz's sign and axis say little.", "The remaining notes are on the crystal's structure and ground state.", "Another structure of this formula, a measured one (COD 1545629) in space group C2/c, lies 14 meV per atom below the crystal.", "The magnetic order is undecided, since the lowest states are too close to rank with confidence.", "The electrons with a U may settle in several states, and this is the lowest that a search found in this cell."]}, "run_times": {"this_property": ["r²SCAN+U single point with electric field gradients (28 atoms, 108 k-points, spin-polarised): 58 s on 16 vCPUs (AMD EPYC)."]}}